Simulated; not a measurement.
{"formula": "Au5Sb", "space_group": "P4/mmm", "property": "Mössbauer parameters", "of": {"nucleus": "197Au"}, "method": {"name": "r²SCAN", "program": "dft", "known_error": "Those of linear gold(I) were 11 to 38% too small, and those of square-planar gold(III) up to 1.9 mm/s off, most of all where the measured one is near zero."}, "notes": ["Spin–orbit coupling is left out, which can move the gradients at and beside Au and Sb. In our tests it moved some heavy elements' by next to nothing, and Bi's in Bi₂Se₃ by over half."], "caution": "Some of these results are doubtful; see the notes after them.", "structure": {"cell": {"a": 3.637, "c": 8.617}, "sites": [["Au", "1a", 0, 0, 0], ["Au", "2g", 0, 0, 0.3254], ["Au", "2h", 0.5, 0.5, 0.1624], ["Sb", "1d", 0.5, 0.5, 0.5]], "relaxed_in": "r²SCAN", "starting_structure": "a calculated one from the Alexandria database"}, "values": {"sites": {"Au1": {"isomer_shift_mm_per_s": null, "quadrupole_splitting_mm_per_s": -1.08, "Vzz_1e21_V_per_m2": -10.2, "asymmetry": 0, "Vzz_axis": "along c (towards a neighbouring Au)"}, "Au2": {"isomer_shift_mm_per_s": null, "quadrupole_splitting_mm_per_s": -1.27, "Vzz_1e21_V_per_m2": -12.0, "asymmetry": 0, "Vzz_axis": "along c (towards a neighbouring Au)"}, "Au3": {"isomer_shift_mm_per_s": null, "quadrupole_splitting_mm_per_s": -0.2, "Vzz_1e21_V_per_m2": -1.89, "asymmetry": 0, "Vzz_axis": "along c (along its bonds to Au and Sb)"}}}, "ground_state": {"method": "r²SCAN", "program": "dft", "energy_above_hull_meV_per_atom": 85, "magnetic_order": "none"}, "notes_on_the_results": {"notes": ["The parameters are for atoms at rest. Velocities are for the γ ray of 77.3 keV. The splitting has the sign of eQVzz, for the ground level's tabulated quadrupole moment Q of +547 mb (Stone, IAEA, INDC(NDS)-0833, 2021). A site's number counts its element's sites in the structure's order.", "At Au1 the isomer shift comes out as −0.44 mm/s.", "At Au2 the isomer shift comes out as +0.67 mm/s.", "At Au3 the isomer shift comes out as −0.50 mm/s.", "At Au3, a coarser mesh of k-points changes the quadrupole splitting by 0.01 mm/s.", "By Löwdin's projections in the DFT code, Au1's d orbitals hold 9.77 electrons, and dxy + dx²−y² − (dxz + dyz)/2 − dz² is +0.01, with z along the axis of Vzz; Au2's d orbitals hold 9.71 electrons, and dxy + dx²−y² − (dxz + dyz)/2 − dz² is +0.01, with z along the axis of Vzz; Au3's d orbitals hold 9.76 electrons, and dxy + dx²−y² − (dxz + dyz)/2 − dz² is +0.03, with z along the axis of Vzz. These counts move charge from anions to cations, so they compare only between sites with like neighbours, and to about 0.03 electron. A positive imbalance makes Vzz more positive, but uneven p orbitals, which aren't counted, often outweigh it.", "The isomer shift is against a source in Pt, from the density at the nucleus by a straight line that is fitted to the measured shifts of 12 sites. It misses those by nearly a fifth of their range, so the shift isn't given as a value."]}, "run_times": {"this_property": ["r²SCAN single point with electric field gradients (6 atoms, 3,388 k-points): 92 s on 4 vCPUs (Intel Xeon).", "r²SCAN single point with electric field gradients on a coarser k-mesh as a check (6 atoms, 1,620 k-points): 16 s on 4 vCPUs (Intel Xeon).", "r²SCAN single point (6 atoms, 768 k-points): 22 s on 4 vCPUs (Intel Xeon).", "Together these used 8.7 vCPU-minutes."]}}